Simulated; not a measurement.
{"formula": "Tm2S3", "space_group": "R-3c", "property": "elastic stiffness", "method": {"name": "r²SCAN, from the stresses under strains of about 1% with the atoms relaxed, at 0 K", "program": "our DFT code", "known_error": "In our tests of r²SCAN on semiconductors and insulators without moments, the bulk modulus was typically 6% from the measured one (167 crystals), and the shear modulus 4%, mostly too high (57)."}, "notes": ["The constants are the independent ones, in Voigt's notation, with x along a and y in the plane of a and b.", "The first three moduli are a polycrystal's, as Hill's means of Reuss's and Voigt's bounds, and they give the sound speeds and the Debye temperature. The hydrostatic bulk modulus is a single crystal's, in the limit of zero pressure. The minimum conductivity is Cahill's estimate of what vibrations alone would carry in the same solid fully disordered, at high temperature, and isn't the crystal's.", "An elastically stable crystal can still have unstable vibrations.", "With 4f held in the core, any softening from those electrons' order or their response to a strain is left out. In our tests on 19 such crystals of trivalent lanthanides, eight of them elements, the bulk modulus was typically 4% from the measured one.", "The remaining notes are on the crystal's structure and ground state.", "A real form can lie above another if it is made at high pressure or temperature. DFT can also misrank two forms, as r²SCAN puts rutile above anatase, and hcp Co above bcc.", "Tm is calculated as trivalent, with its 4f electrons held in the core, so their moment and levels are left out. Its PAW file is pslibrary's, regenerated with an added f projector that was set by agreement with VASP.", "Tm's empty 4f level may really lie below the conduction band, and narrow the gap.", "The gap in r²SCAN is usually too narrow, unless a real 4f level lies inside it."], "caution": "The crystal's structure or ground state is in some doubt; see the notes after the results.", "structure": {"cell": {"a": 6.765, "c": 18.269}, "sites": [["Tm", "12c", 0, 0, 0.1506], ["S", "18e", 0.3031, 0, 0.25]], "relaxed_in": "r²SCAN", "starting_structure": "a measured one from the Crystallography Open Database"}, "values": {"bulk_modulus_GPa": 82.3, "shear_modulus_GPa": 32.8, "young_modulus_GPa": 86.7, "poisson_ratio": 0.32, "elastically_stable": true, "elastic_constants_GPa": {"C11": 125, "C12": 68.8, "C13": 59.7, "C33": 115, "C44": 39.3, "C14": -3.3}, "density_g_per_cm3": 5.97, "hydrostatic_bulk_modulus_GPa": 82.1, "bulk_modulus_bounds_GPa": [82.1, 82.5], "shear_modulus_bounds_GPa": [32.3, 33.2], "universal_anisotropy_index": 0.16, "bulk_over_shear_modulus": 2.51, "young_moduli_along_x_y_z_GPa": [78.9, 78.9, 78.5], "linear_compressibilities_along_x_y_z_per_TPa": [3.64, 3.64, 4.91], "longitudinal_sound_speed_km_per_s": 4.59, "transverse_sound_speed_km_per_s": 2.34, "mean_sound_speed_km_per_s": 2.62, "debye_temperature_K": 270, "minimum_lattice_thermal_conductivity_W_per_m_K": 0.62}, "measured": ["Measured on Tm2S3 (phase not stated): density 6.27 g/cm³ (pycnometry).", "Measured on Tm2S3 (novel type): density 6.06 g/cm³ (after shock compression).", "Measured on Tm2S3 (Ho2S3 type, P21/m): density 6.27 g/cm³."], "ground_state": {"method": "r²SCAN", "program": "our DFT code", "energy_above_hull_meV_per_atom": 13, "magnetic_order_without_4f_moments": "none"}, "notes_on_the_results": {"notes": ["The remaining notes are on the crystal's structure and ground state.", "The crystal lies 13 meV per atom above another structure of this formula, a measured one (COD 1537163) in space group Ia-3."]}, "run_times": {"this_property": ["Our DFT code, r²SCAN relaxation in a fixed cell for the elastic constants, 5 runs (10 atoms, 108 k-points): from 11 s (2 steps) to 45 s (4 steps) on 4 vCPUs, summing to 1.8 min."]}}